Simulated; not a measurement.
{"formula": "Na2SiO3", "space_group": "Cmc2_1", "property": "relaxed structure and ground state", "method": {"name": "r²SCAN", "program": "ABINIT 10.8.3", "in_general": "The crystal is relaxed with density functional theory in ABINIT, a plane-wave PAW code, using r²SCAN, a meta-GGA functional, with spin. DFT starts from a learned potential's guess (PET-MAD or PET-OMat) where that lies near the starting structure, and from the starting structure too where the guess goes far. A few collinear magnetic orders are tried wherever a moment survives, and the relaxation keeps the starting symmetry unless such an order lowers it. All this is at 0 K, for perfectly ordered crystals, without zero-point energy, spin–orbit coupling, a Hubbard U or long-range dispersion forces. ABINIT's PAW files are the JTH set, which was made with PBE.", "caveats": ["With this program's PAW files, the formation energies of some oxides, nitrides and fluorides lay 0.04 to 0.07 eV per atom from another program's in tests."]}, "values": {"volume_Å3_per_atom": 12.79, "density_g_per_cm3": 2.64, "formation_energy_eV_per_atom": -2.562, "band_gap_eV": 4.61, "least_direct_gap_eV": 4.9, "magnetic_order": "none"}, "structure": {"cell": {"a": 10.527, "b": 6.075, "c": 4.8}, "sites": [["Na", "8b", 0.1652, 0.1616, 0], ["Si", "4a", 0, 0.3424, 0.4612], ["O", "4a", 0, 0.4157, 0.1245], ["O", "8b", 0.1293, 0.2122, 0.5171]], "relaxed_in": "r²SCAN", "starting_structure": "a measured one from the Crystallography Open Database", "before_relaxation": {"space_group": "Cmc2_1", "cell": {"a": 10.43, "b": 6.02, "c": 4.81}, "sites": [["Na", "8b", 0.166, 0.161, 0], ["Si", "4a", 0, 0.334, 0.437], ["O", "4a", 0, 0.423, 0.105], ["O", "8b", 0.13, 0.214, 0.5]]}}, "measured": ["Measured at an unlisted temperature: a = 10.430 Å, b = 6.020 Å and c = 4.810 Å (Grund and Pizy, Acta Crystallographica 5, 837, 1952; COD 2310858). The relaxed volume is 1.6% larger. In the measured cell, the relaxed fractional coordinates put every atom within 0.08 Å of its measured place."], "notes_on_the_results": {"notes": ["Relaxed Na₂SiO₃: space group Cmc2_1, 12 atoms in the primitive cell, 12.79 Å³ per atom, 2.64 g/cm³", "Neighbours: Na has 5 O at 2.30 to 2.53 Å [distorted NaO₅ trigonal bipyramid]. Si has 4 O (2 at 1.60, 1 at 1.67 and 1 at 1.68 Å) [SiO₄ tetrahedron, angles 103 to 117°]. O1 has 2 Si at 1.67 and 1.68 Å (133° apart) and 2 Na at 2.40 Å. O2 has 1 Si at 1.60 Å and 4 Na (2 at 2.30, 1 at 2.37 and 1 at 2.53 Å). The shortest Na–Si distance is 3.02 Å, Si–Si 3.07 Å and Na–Na 3.10 Å.", "Formation energy: −2.562 eV per atom, from bcc Na (space group Im-3m), Si (space group Fd-3m) and O₂ molecules.", "Magnetism: no moments survive from a start with parallel spins.", "Band gap (r²SCAN): 4.61 eV, indirect, from the zone-boundary point k = (0, 0, 0.5) to Γ. The least direct gap is 4.90 eV, at Γ. Here k is in the reciprocal axes of the conventional cell."]}, "run_times": {"this_calculation": ["ABINIT, r²SCAN single point, 2 runs (12 atoms): 1.9 min (36 k-points, spin-polarised, light settings) and 2.3 min (120 k-points) on 16 vCPUs (AMD EPYC).", "The learned potential PET-OMat, finite-difference Hessian to precondition DFT's relaxation (12 atoms): 9 s on 4 vCPUs (AMD EPYC).", "ABINIT, r²SCAN relaxation (12 atoms, 36 k-points, 3 steps): 3.4 min on 16 vCPUs (AMD EPYC).", "ABINIT, r²SCAN single point with band energies (12 atoms, 72 k-points, bands at 100 k-points): 3.4 min on 16 vCPUs (AMD EPYC).", "Together these used 2.9 vCPU-hours."]}}